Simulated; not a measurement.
{"formula": "NaCa2GaCl6", "space_group": "R3", "property": "orbital make-up of the electronic states", "method": {"name": "r²SCAN+rVV10, with Löwdin's projections of the states", "program": "our DFT code", "known_error": "In our tests on 61 crystals, our DFT code and VASP agreed within 0.05 eV on a centre and 1 point on a share nine times in ten, but another choice of orbitals often changes a share by 10 to 60% of itself, and typically moves a centre by 0.1 eV, or by 0.3 for an early metal's d and 0.7 for a metal's p."}, "notes": ["Our DFT code projects the states on free atoms' orbitals, made orthogonal by Löwdin's method, and our own script averages over energy, so counts and shares are approximate.", "A shell's centre is the mean energy of the middle 80% of its filled states, over all its element's atoms, and its marks are the means around their 10% and 90% points. Its count includes its share of the bonds, so a formally empty shell has one too.", "Energies are from the valence-band top, and states are counted down to −17 eV. A shell may have gaps between its marks, so its centre is a mean and needn't be a level. Weight in a distant band can pull a mark far out, and the centre too.", "The shares of the highest filled and the lowest empty state are means over any states that are degenerate with them. Those within 0.3 eV can differ, since a flatter band nearby can outweigh that state.", "The rest of the states lies in shells that aren't named, such as most elements' outer s, or in no orbital, as between the atoms. Most metals' empty p shells aren't projected on, so their neighbours' counts and shares take in part of that weight.", "The empty d shell of Ca is projected on for the shares, and not for the counts.", "The d shell of Ca is wide enough to take in part of the neighbours' states, so its weight in the filled states can be too high.", "The remaining notes are on the crystal's structure and ground state.", "The gap of a halide in r²SCAN+rVV10 is typically 25 to 35% too narrow, by our tests."], "structure": {"cell": {"a": 7.111, "c": 18.485}, "sites": [["Na", "3a", 0, 0, 0], ["Ca", "3a", 0, 0, 0.2034], ["Ca", "3a", 0, 0, 0.6977], ["Ga", "3a", 0, 0, 0.4891], ["Cl", "9b", 0.0347, 0.3496, 0.2745], ["Cl", "9b", 0.0665, 0.7142, 0.7736]], "relaxed_in": "r²SCAN+rVV10", "starting_structure": "a calculated one from the Alexandria database"}, "values": {"filled_shells": {"Ga 4s": {"electrons_per_atom": 2.0, "centre_eV": -2.4, "lower_mark_eV": -4.4, "upper_mark_eV": -0.1}, "Ga 4p": {"electrons_per_atom": 0.8, "centre_eV": null, "lower_mark_eV": null, "upper_mark_eV": -2.0}, "Cl 3p": {"electrons_per_atom": 5.7, "centre_eV": -2.34, "lower_mark_eV": -3.3, "upper_mark_eV": -1.6}}, "shares_within_0.3_eV_of_the_valence_band_top_percent": {"Cl 3p": 52, "Ga 4s": 44, "Ca 3d": 2, "the rest": 2}, "shares_within_0.3_eV_of_the_conduction_band_bottom_percent": {"Ga 4p": 71, "Cl 3p": 8, "Ca 3d": 6, "the rest": 15}, "shares_of_the_highest_filled_state_percent": {"Cl 3p": 53, "Ga 4s": 44, "Ca 3d": 1, "the rest": 2}, "shares_of_the_lowest_empty_state_percent": {"Ga 4p": 71, "Cl 3p": 6, "Ca 3d": 5, "the rest": 18}}, "ground_state": {"method": "r²SCAN+rVV10", "program": "our DFT code", "energy_above_hull_meV_per_atom": 76, "magnetic_order": "none"}, "notes_on_the_results": {"notes": ["Part of Ga 4p lies far down, among the s bands, which pull its lower mark down to −14.5 eV, and can pull its centre too, which comes out at −4.66 eV, so neither is given as a value."]}, "run_times": {"this_property": ["Our DFT code, r²SCAN+rVV10 single point with density of states, 2 runs (10 atoms, 5×5×5 k-mesh, 10×10×10 k-mesh for the density of states): 40 to 59 s each on 16 vCPUs (Intel Xeon).", "Of these, the runs added for the analysis of the shells (methods run: r²SCAN+rVV10) used 11 vCPU-minutes.", "Of these, the runs added for the analysis of the band edges (methods run: r²SCAN+rVV10) used 16 vCPU-minutes.", "A calculation may also rest on runs that weren't added for it."]}}